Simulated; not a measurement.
{"what": "the Al 2p XPS line, atom by atom", "series": ["the Al 2p line in this stack, by the atom's bonds and depth, with typical atoms of the commonest and the most unlike bondings", "the core lines of amorphous Al₂O₃ between electrodes, by the electrode", "the Al 2p line of Al in each bonding at an interface, from that of the amorphous Al₂O₃ there, by the stack"], "stack": "amorphous Al₂O₃ between W(110) electrodes", "model": "The clean cell has 245 atoms and an area of 114 Å², with sides of 10.4 and 11.0 Å. It repeats the electrode and the oxide with no vacuum, so it's a shorted capacitor with two interfaces, whose outer planes of metal are 18.2 Å apart. The electrode is 5 atomic planes of bcc W(110). It has r²SCAN's lattice. The oxide has its exact formula, with no further oxygen for the electrode. So thin a glass lies partly in layers along the electrodes. The learned potential PET-MAD melted the oxide and cooled it over 19 ps to its bulk's density, with springs that kept the electrode whole and the layers from mixing. r²SCAN took the lowest of 3 such stacks, tried 42 local disturbances on it (none of the last round lowered it by over 0.06 eV), and relaxed its atoms and period. It is one model, and a real interface has many structures. A barrier comes from a straight line through the oxide's inner potentials, extended towards the metal, though in a glass they can bend. ", "method": "XPS binding energies by ΔSCF in VASP 6.6.1, with plane waves to 420 eV and PAW potentials, in the meta-GGA r²SCAN, the meta-GGA LAK and the GGA PBEsol, each self-consistent. A binding energy is the total energy with one core electron taken from one atom, less the ground state's, with the atoms held. The valence electrons relax about the hole. The hole is spherical and has no spin, and the other core electrons are frozen, so there are no multiplets, spin–orbit splittings, satellites or widths. The structures were relaxed beforehand in our DFT code's r²SCAN. The runs have the one k-point (¼, ¼, 0), 0.2 eV of Gaussian smearing and no spin. The electron goes to the Fermi level, so the cell stays neutral. The hole's periodic images are removed by this study's own model of a Gaussian charge between grounded plates, with the oxide's calculated optical permittivity. The metal's electrons screen the hole, partly on its own atom, whose gain is counted in the bands within about 1 eV of the Fermi level. Holes are made only in the metal and within about 5.5 Å of it, since in so small a cell a further one and its images can pull the oxide's conduction band down to the Fermi level. The PAW files are Al_GW, O and W_sv_GW. Where mixing didn't settle, a run went on by direct minimisation, and any error from FEXCP is that first try's.", "known_errors": "Against measurements, this study's HSE06 values (r²SCAN's at metals) were off on average by 0.32 eV (28.4%) in 55 shifts of atoms at interfaces or defects (with the right sign in 50 of the 51 of 0.3 eV or more), 0.33 eV (12.1%) in 16 shifts between layers (with the right sign in 16 of the 16 of 0.3 eV or more) and 0.42 eV (42% of a typical shift of 1 eV) in 38 lines counted from another element's or from a metal's Fermi level. Our marks are 25% with nine right signs in ten for each of the first two groups, and 0.5 eV for the third. By those, the first misses. Without GeO₂'s values, whose miss led us to change Ge's PAW file, the first group was 0.29 eV (26.6%) off, and the first misses. 49 more measured values have no calculated one. A measured peak's assignment to a bonding is itself often inferred, and some were measured on another shell, as Ga's and Ge's 3d. As a test of the frozen core, HSE06's shifts between gas molecules were set against all-electron ΔSCF in PySCF: Al 2p was, on average over 2 shifts, 0.15 eV (12%) off. The oxide's binding energies include this model's interface dipole, and are probably too high: against 18 measurements, such stacks' barriers for electrons in our DFT code's HSE06 were 0.8 eV off on average (25%) with oxidised interfaces and 1.3 eV (42%) with stoichiometric ones, mostly too low. In r²SCAN, in two stacks on Ru, a 4 × 4 mesh of k-points lowered the metal's line by 0.12 to 0.13 eV, which can be most of a metal atom's shift, and six of the oxide's by up to 0.06 eV (6% of a shift of 1 eV). In four stacks, twice the area moved eight of the oxide's lines by −0.07 to +0.12 eV. It raised most those whose hole draws part of an electron into the oxide, as happens where the barrier is low. ", "conventions": "A shift is positive where the binding energy is higher, and counts from a layer's mean line in the clean stack: Al 2p from that of the amorphous Al₂O₃. A mean line is that of the layer's regular inner atoms, with their mean initial state and the mean screening of up to three of them. In the oxide they are those 3 to 5.5 Å from the metal, which screens them more than it would a thick film, and so unevenly that this zero is uncertain by a few tenths of an eV. A shift's initial-state part is that of the core's Kohn–Sham level in the ground state, and its final-state part is the rest, which comes from how the hole is screened. Each binding energy is calculated as a difference from the same line in a gas, and put on an absolute scale by the measured Al 2p at 79.33 eV in Al(C₅H₇O₂)₃ (as given in Schaaf, Lawrence Berkeley Laboratory preprint LBL-4176, 1975, on an old scale that is probably about 0.2 eV low). A shift uses no measured value. Bader charges are our DFT code's, in r²SCAN, without the hole. Atoms keep their numbers in the clean stack. A depth counts from the plane that divides two layers, which an interface's own atoms can lie on either side of.", "mean_lines": [{"line": "Al 2p", "layer": "amorphous Al₂O₃", "inner_atoms": 21, "of_which_a_hole_counts_in_the_mean": 3, "shift_eV": "the zero", "Al 2p binding energy from the Fermi level, eV": {"r²SCAN": 75.48, "LAK": 75.51, "PBEsol": 75.4}, "standard_deviation_of_their_initial_state_shifts_in_PBEsol_eV": 0.36, "part of the line that is screening by the other layers, in the continuum model, eV": -0.51}], "atoms_with_a_hole": [{"atom": "Al196", "place": "2.2 Å into the amorphous Al₂O₃ from the electrode's outer plane at interface 1", "bonds_angstrom": {"O97": 1.818, "O232": 1.916, "O152": 1.95, "W68": 2.709, "W73": 2.755, "W69": 3.022, "W72": 3.214}, "bader_charge": 2.01, "Al 2p shift, eV": {"r²SCAN": -1.86, "LAK": -1.9, "PBEsol": -1.66}, "parts_of_PBEsol's_shift_eV": {"initial_state": -0.67, "final_state": -0.99}, "Al 2p binding energy from the Fermi level, eV": {"r²SCAN": 73.62, "LAK": 73.6, "PBEsol": 73.74}, "its_gain_of_electrons_with_the_hole_in_r²SCAN": 0.12}, {"atom": "Al161", "place": "2.2 Å into the amorphous Al₂O₃ from the electrode's outer plane at interface 1", "bonds_angstrom": {"O86": 1.868, "O139": 1.9, "O152": 1.974, "W68": 2.624, "W71": 2.996, "W75": 3.053}, "bader_charge": 2.08, "Al 2p shift, eV": {"r²SCAN": -1.33, "LAK": -1.37, "PBEsol": -1.16}, "parts_of_PBEsol's_shift_eV": {"initial_state": -0.2, "final_state": -0.96}, "Al 2p binding energy from the Fermi level, eV": {"r²SCAN": 74.15, "LAK": 74.13, "PBEsol": 74.25}, "its_gain_of_electrons_with_the_hole_in_r²SCAN": 0.09}, {"atom": "Al137", "place": "2.3 Å into the amorphous Al₂O₃ from the electrode's outer plane at interface 1", "bonds_angstrom": {"O103": 1.762, "O139": 1.797, "O223": 2.051, "W65": 2.616, "W71": 3.129}, "bader_charge": 2.32, "Al 2p shift, eV": {"r²SCAN": -1.6, "LAK": -1.63, "PBEsol": -1.42}, "parts_of_PBEsol's_shift_eV": {"initial_state": -0.6, "final_state": -0.82}, "Al 2p binding energy from the Fermi level, eV": {"r²SCAN": 73.89, "LAK": 73.88, "PBEsol": 73.99}, "its_gain_of_electrons_with_the_hole_in_r²SCAN": 0.05}, {"atom": "Al188", "place": "3.3 Å into the amorphous Al₂O₃ from the electrode's outer plane at interface 1", "bonds_angstrom": {"O244": 1.822, "O117": 1.843, "O220": 1.877, "O232": 1.887, "O162": 2.144, "O160": 2.186}, "bader_charge": 2.59, "Al 2p shift, eV": {"r²SCAN": -0.07, "LAK": -0.03, "PBEsol": -0.08}, "parts_of_PBEsol's_shift_eV": {"initial_state": -0.01, "final_state": -0.07}, "Al 2p binding energy from the Fermi level, eV": {"r²SCAN": 75.42, "LAK": 75.47, "PBEsol": 75.33}, "its_gain_of_electrons_with_the_hole_in_r²SCAN": 0.01}, {"atom": "Al212", "place": "3.9 Å into the amorphous Al₂O₃ from the electrode's outer plane at interface 1", "bonds_angstrom": {"O203": 1.793, "O117": 1.837, "O210": 1.877, "O191": 1.885, "O232": 1.989}, "bader_charge": 2.59, "Al 2p shift, eV": {"r²SCAN": -0.31, "LAK": -0.32, "PBEsol": -0.3}, "parts_of_PBEsol's_shift_eV": {"initial_state": -0.36, "final_state": 0.06}, "Al 2p binding energy from the Fermi level, eV": {"r²SCAN": 75.17, "LAK": 75.19, "PBEsol": 75.11}, "its_gain_of_electrons_with_the_hole_in_r²SCAN": 0.01}, {"atom": "Al163", "place": "5.5 Å into the amorphous Al₂O₃ from the electrode's outer plane at interface 1", "bonds_angstrom": {"O87": 1.793, "O147": 1.875, "O222": 1.888, "O162": 1.911, "O160": 2.049}, "bader_charge": 2.58, "Al 2p shift, eV": {"r²SCAN": 0.55, "LAK": 0.59, "PBEsol": 0.44}, "parts_of_PBEsol's_shift_eV": {"initial_state": 0.43, "final_state": 0.01}, "Al 2p binding energy from the Fermi level, eV": {"r²SCAN": 76.03, "LAK": 76.1, "PBEsol": 75.84}, "its_gain_of_electrons_with_the_hole_in_r²SCAN": 0.12}, {"atom": "Al227", "place": "5.3 Å into the amorphous Al₂O₃ from the electrode's outer plane at interface 2", "bonds_angstrom": {"O132": 1.763, "O230": 1.773, "O226": 1.79, "O129": 1.793}, "bader_charge": 2.58, "Al 2p shift, eV": {"r²SCAN": -0.03, "LAK": -0.04, "PBEsol": -0.03}, "parts_of_PBEsol's_shift_eV": {"initial_state": -0.3, "final_state": 0.27}, "Al 2p binding energy from the Fermi level, eV": {"r²SCAN": 75.46, "LAK": 75.47, "PBEsol": 75.38}, "its_gain_of_electrons_with_the_hole_in_r²SCAN": 0.01}, {"atom": "Al136", "place": "3.6 Å into the amorphous Al₂O₃ from the electrode's outer plane at interface 2", "bonds_angstrom": {"O125": 1.767, "O154": 1.791, "O92": 1.805, "O245": 1.846}, "bader_charge": 2.58, "Al 2p shift, eV": {"r²SCAN": 0.22, "LAK": 0.21, "PBEsol": 0.25}, "parts_of_PBEsol's_shift_eV": {"initial_state": 0.24, "final_state": 0.01}, "Al 2p binding energy from the Fermi level, eV": {"r²SCAN": 75.7, "LAK": 75.72, "PBEsol": 75.65}, "its_gain_of_electrons_with_the_hole_in_r²SCAN": 0.03}, {"atom": "Al185", "place": "2.6 Å into the amorphous Al₂O₃ from the electrode's outer plane at interface 2", "bonds_angstrom": {"O164": 1.812, "O230": 1.821, "O234": 2.019, "W14": 2.691}, "bader_charge": 2.07, "Al 2p shift, eV": {"r²SCAN": -1.62, "LAK": -1.66, "PBEsol": -1.42}, "parts_of_PBEsol's_shift_eV": {"initial_state": -0.47, "final_state": -0.95}, "Al 2p binding energy from the Fermi level, eV": {"r²SCAN": 73.86, "LAK": 73.85, "PBEsol": 73.98}, "its_gain_of_electrons_with_the_hole_in_r²SCAN": 0.02}, {"atom": "Al96", "place": "2.4 Å into the amorphous Al₂O₃ from the electrode's outer plane at interface 2", "bonds_angstrom": {"O199": 1.797, "O111": 1.813, "O234": 1.905, "W9": 2.654, "Al217": 2.809}, "bader_charge": 2.23, "Al 2p shift, eV": {"r²SCAN": -1.91, "LAK": -1.96, "PBEsol": -1.69}, "parts_of_PBEsol's_shift_eV": {"initial_state": -0.91, "final_state": -0.78}, "Al 2p binding energy from the Fermi level, eV": {"r²SCAN": 73.57, "LAK": 73.55, "PBEsol": 73.71}, "its_gain_of_electrons_with_the_hole_in_r²SCAN": 0.03}, {"atom": "Al217", "place": "2.1 Å into the amorphous Al₂O₃ from the electrode's outer plane at interface 2", "bonds_angstrom": {"O229": 1.8, "O194": 1.851, "W5": 2.613, "W9": 2.643, "Al96": 2.809, "W10": 3.243}, "bader_charge": 2.02, "Al 2p shift, eV": {"r²SCAN": -2.3, "LAK": -2.36, "PBEsol": -2.03}, "parts_of_PBEsol's_shift_eV": {"initial_state": -0.86, "final_state": -1.17}, "Al 2p binding energy from the Fermi level, eV": {"r²SCAN": 73.19, "LAK": 73.15, "PBEsol": 73.38}, "its_gain_of_electrons_with_the_hole_in_r²SCAN": 0.05}], "agreement_of_the_functionals_on_those_shifts": {"margin": 0.1, "all methods": {"on_each_atom's_sign": {"agree": 9, "disagree": 0, "too_close_to_tell": 2}, "on_each_pair's_order": {"agree": 52, "disagree": 0, "too_close_to_tell": 3}}, "LAK against r²SCAN": {"on_each_atom's_sign": {"agree": 9, "disagree": 0, "too_close_to_tell": 2}, "on_each_pair's_order": {"agree": 52, "disagree": 0, "too_close_to_tell": 3}, "mean_difference": -0.0191, "mean_absolute_difference_as_percent_of_the_mean_size": 3.1, "mean_absolute_difference_in_changes_between_atoms_as_percent_of_their_mean_size": 3.2}, "PBEsol against r²SCAN": {"on_each_atom's_sign": {"agree": 9, "disagree": 0, "too_close_to_tell": 2}, "on_each_pair's_order": {"agree": 52, "disagree": 0, "too_close_to_tell": 3}, "mean_difference": 0.105, "mean_absolute_difference_as_percent_of_the_mean_size": 11.9, "mean_absolute_difference_in_changes_between_atoms_as_percent_of_their_mean_size": 12.1}}, "PBEsol's initial-state shifts of all the Al atoms, with no hole": [{"layer": "amorphous Al₂O₃", "bonded_to": "three O, one Al and one W", "atoms": 1, "mean_eV": -0.91}, {"layer": "amorphous Al₂O₃", "bonded_to": "three W, two O and one Al", "atoms": 1, "mean_eV": -0.86}, {"layer": "amorphous Al₂O₃", "bonded_to": "four O", "atoms": 26, "mean_eV": -0.07, "range_eV": [-0.77, 0.91]}, {"layer": "amorphous Al₂O₃", "bonded_to": "five O", "atoms": 21, "mean_eV": 0.01, "range_eV": [-0.52, 0.49]}, {"layer": "amorphous Al₂O₃", "bonded_to": "six O", "atoms": 9, "mean_eV": 0.0, "range_eV": [-0.58, 0.66]}, {"layer": "amorphous Al₂O₃", "bonded_to": "three O and one W", "atoms": 1, "mean_eV": -0.47}, {"layer": "amorphous Al₂O₃", "bonded_to": "three O and two W", "atoms": 3, "mean_eV": -0.32, "range_eV": [-0.6, -0.03]}, {"layer": "amorphous Al₂O₃", "bonded_to": "three O and three W", "atoms": 2, "mean_eV": -0.24, "range_eV": [-0.28, -0.2]}, {"layer": "amorphous Al₂O₃", "bonded_to": "four W and three O", "atoms": 1, "mean_eV": -0.67}, {"layer": "amorphous Al₂O₃", "bonded_to": "three W and two O", "atoms": 1, "mean_eV": -0.82}], "median minutes for one hole on 32 CPUs, with each functional starting from the last one's orbitals": {"PBEsol": 10.4, "r²SCAN": 5.3, "LAK": 10.4}, "run_times": ["single points of the ground state in VASP, in PBEsol, then r²SCAN, then LAK (245 atoms): 1,603 s on 32 vCPUs (AMD EPYC).", "single points with a core hole in VASP, in PBEsol, then r²SCAN, then LAK, 11 runs (245 atoms): 1,067 to 1,955 s each on 32 vCPUs (AMD EPYC, Intel Xeon)."]}